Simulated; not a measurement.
{"formula": "Sc3MoAl8", "space_group": "R3m", "property": "optical response and colour of a metal", "method": {"name": "r²SCAN", "program": "dft", "known_error": "In our tests on 21 metals, its reflectance near 633 nm missed the measured one by 4 percentage points in the median, but by 19 to 28 in copper, TiN and AuAl₂, and in an earlier test by 38 in VN."}, "notes": ["The spectrum is that of independent particles, without local fields or spin–orbit coupling. The free electrons' damping isn't calculated, but taken as 0.1 eV. The transitions between bands are smeared by 0.1 eV, and their lifetimes, which would smooth peaks and dips, are left out.", "A reflectance is a flat surface's at normal incidence, and the colour is that of its mirror reflection in daylight. They and ε are means over polarisations. The film is free-standing and has that mean ε, and the sunlight is AM1.5G. The sphere is far smaller than the wavelength, and a value for a range is a mean over photon energy.", "The lowest plasmon is taken as the first energy at which ε₁ rises through zero with an ε₂ under 2, or under 5 if that zero is sharp. The strongest peak of energy loss can lie far higher. Over 8 eV ε₁ often grazes zero, so the plasmon can be many eV wide, and another zero could have counted. Its energy hasn't been tested against measurement."], "values": {"unscreened_plasma_energy_of_free_electrons_eV": 1.87, "least_unscreened_plasma_energy_over_polarisations_eV": 1.11, "polarisation_of_plasmon_and_onset": "across c", "lowest_plasmon_eV": 15.96, "interband_onset_eV": null, "reflectance_percent": {"450 nm": 56, "550 nm": 57, "633 nm": 58, "650 nm": 58}, "permittivity_at_633_nm": {"ε1": 2.5, "ε2": 28}, "interband_ε2": {"0.5 eV": 63, "0.75 eV": 48, "1 eV": 40, "1.25 eV": 38, "1.5 eV": 33, "2 eV": 28, "3 eV": 18, "5 eV": 11}, "colour_CIELAB": {"L*": 80, "a*": 1, "b*": 1, "C*": 1}, "sunlight_absorbed_by_an_opaque_piece_percent": 41, "daylight_through_a_10_nm_film_percent": 17, "width_of_hyperbolic_range_eV": 0.0, "absorption_of_a_small_sphere_in_water_um2_per_um3": {"400 to 700 nm": 12, "700 to 1350 nm": 3.5}, "mean_interband_ε2_from_800_to_2500_nm": 43}, "structure": {"cell": {"a": 5.232, "c": 25.781}, "sites": [["Sc", "3a", 0, 0, 0], ["Sc", "3a", 0, 0, 0.1259], ["Sc", "3a", 0, 0, 0.5048], ["Mo", "3a", 0, 0, 0.6251], ["Al", "3a", 0, 0, 0.3138], ["Al", "3a", 0, 0, 0.8142], ["Al", "9b", 0.166, 0.834, 0.8992], ["Al", "9b", 0.1672, 0.8328, 0.3953]], "relaxed_in": "r²SCAN", "starting_structure": "a calculated one from the Alexandria database"}, "ground_state": {"method": "r²SCAN", "program": "dft", "energy_above_hull_meV_per_atom": 71, "magnetic_order": "none"}, "notes_on_the_results": {"notes": ["The free electrons' plasma energy is 1.87 eV (2.1 across c and 1.1 along c). The plasmon is given for light polarised across c, where the crystal conducts best. That polarisation's ε₁ first rises through zero at 0.21 eV, but with an ε₂ of 108 that is too damped to count as a plasmon. The lowest zero that is sharp, or has little loss, is the plasmon at 15.96 eV.", "For light polarised across c, the ε₂ of the transitions between bands is already over 1 at 0.3 eV, the lowest energy that is looked at, so no onset is given. A clear window, in which it stays under 1 just above the plasmon, is looked for only where the plasmon lies under 5 eV.", "The absorption of a small sphere of it in water has no strong, clear peak between 0.5 and 5 eV, but rises to 47 μm² per μm³ by 5 eV. The sphere's plasmon needs ε₁ near −3.5 and a small ε₂.", "From 2.13 eV to 2.39 eV, ε₁ is negative for one polarisation and positive for another, and that is the widest of several such stretches. But to count as hyperbolic it has to be larger in size than ε₂ in both, and no such range is 0.05 eV wide. Within that stretch it comes nearest at 2.20 eV, where ε is −1.0 + 25i across c and 2.2 + 25i along c."]}, "run_times": {"this_property": ["r²SCAN single point with independent-particle optics (12 atoms, 338 k-points, 169-point k-mesh for the optics, 117 bands, k·p interpolation between the k-points): 72 s on 4 vCPUs (AMD EPYC)."]}}